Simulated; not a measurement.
{"formula": "BaP4Te2", "space_group": "Pnma", "property": "point defect", "of": {"defect": "Te vacancy", "site": ["Te", "4c", 0.4373, 0.25, 0.4404]}, "method": {"name": "r²SCAN+rVV10 supercell at one k-point, searched from several starting structures in PBEsol, corrected for its size, and set against HSE06's band edges", "program": "VASP 6.6.1, with our DFT code for the band edges and the permittivity, and pydefect 0.10.1 for the correction", "known_error": "Seven anion vacancies' levels were 0.6 eV from measured ones on average; formation energies were 0.5 eV off for Schottky and Frenkel pairs, nearly all in halides, and a like calculation of neutral oxygen vacancies was 0.8 eV off."}, "notes": ["Charges from +2 to −4 were calculated, in a supercell of 56 atoms whose images lie 9.6 Å apart. There, at one mean-value k-point, away from Γ, VASP relaxed 14 defect structures with PBEsol, and then, with r²SCAN+rVV10, the best at each charge that the defect held. A relaxation stops, often at its first step in the second functional, once it is predicted to gain under 4 meV more in the first or 8 meV in the second, and that gain is counted. One that runs out of steps may have up to 50 meV left. The size correction (after Kumagai and Oba) uses a static permittivity of 12.2 to 19.5 by axis. Of two sites it is on the one that is lowest at a charge of 0, by 0.06 eV in PBEsol. Its other charges were started only there, and on another site its levels may differ.", "The remaining notes are on the crystal's structure and ground state.", "The gap in r²SCAN+rVV10 is typically 20 to 30% too narrow, by our tests."], "caution": "Some of these results are doubtful; see the notes after them.", "values": {"host_band_gap_eV": 1.7, "stable_charges": [1, 0, -2], "transition_levels": [{"charges": "+1/0", "above_valence_band_eV": 0.19, "below_conduction_band_eV": 1.51}, {"charges": "0/-2", "above_valence_band_eV": 1.35, "below_conduction_band_eV": 0.35}], "formation_energy_with_fermi_level_at_valence_band_top_eV": {"+1": 0.52, "0": 0.71, "-1": 2.17, "-2": 3.41, "-3": 5.57, "-4": 7.05}, "formation_energy_with_fermi_level_in_mid_gap_eV": 0.71, "growth_for_these_energies": {"favours_the_defect": "most", "chemical_potentials_from_elements_at_0_K_eV": {"Te": -0.26}, "in_equilibrium_with": ["elemental P", "solid BaTe from the Materials Project"]}, "opposite_growth": {"chemical_potentials_from_elements_at_0_K_eV": {"Te": 0.0}, "in_equilibrium_with": ["elemental Te"], "adds_to_formation_energy_eV": 0.26}, "unpaired_electrons": {"+1": 1, "0": 0, "-2": 0}, "capture_of_a_carrier": {"charge_before": -2, "captures": "hole", "zero_phonon_line_eV": 1.24, "relaxation_energy_eV": 0.49, "mean_phonon_energy_meV": 17, "huang_rhys_factor": 29.1, "classical_barrier_to_nonradiative_capture_eV": 0.29, "emission_peak_if_radiative_eV": 0.75, "emission_width_at_300_K_eV": 0.38}}, "structure": {"cell": {"a": 16.564, "b": 6.498, "c": 7.095}, "sites": [["Ba", "4c", 0.1621, 0.25, 0.1003], ["P", "4c", 0.0967, 0.25, 0.6659], ["P", "4c", 0.3785, 0.25, 0.1206], ["P", "8d", 0.0651, 0.0063, 0.4619], ["Te", "4c", 0.2473, 0.25, 0.5952], ["Te", "4c", 0.4373, 0.25, 0.4404]], "relaxed_in": "r²SCAN+rVV10", "starting_structure": "a measured one from the Crystallography Open Database"}, "ground_state": {"method": "r²SCAN+rVV10", "program": "our DFT code", "energy_above_hull_meV_per_atom": 0, "magnetic_order": "none"}, "notes_on_the_results": {"notes": ["Aligned by the mean electrostatic potential, HSE06's valence-band top lies 0.24 eV below r²SCAN+rVV10's, and its conduction-band bottom 0.16 eV above r²SCAN+rVV10's, whose gap is 1.30 eV with the supercell's settings. These values leave out spin–orbit coupling, which narrows the ground state's gap by 0.04 eV. Unless it is said below, a deep level stays put while those edges move, so its depth changes by that edge's shift.", "The level (0/−2) takes more than one electron at once (negative U), and there the charge −1 lies 0.11 eV higher.", "At a charge of 0, its nearest P (at first 2.47 Å away) moves about 0.3 Å inwards. At a charge of +1, with one unpaired electron and 43% of the atoms' spin on one P, its nearest P (at first 2.47 Å away) moves about 0.05 Å inwards. At a charge of −2, its nearest P (at first 2.47 Å away) moves about 0.4 Å inwards.", "At a charge of −4 it or the atoms near it can rearrange, but the best such structure that was found misses being stable by 0.23 eV where it comes nearest: its nearest P (at first 2.47 Å away) moves about 0.3 Å inwards.", "At a charge of −2 the defect can capture a hole from the valence-band top, which frees 1.24 eV. The atoms then move, by 4.9 amu^½ Å in mass-weighted distance, and give 0.49 eV to phonons, so the emission peaks at 0.75 eV. Of that relaxation, 0.03 eV is the correction for the cell's size, mostly for the ions' polarisation beyond it. The motion and its forces are only those within the cell. By the forces that set off that motion, the phonons' mean energy is 17 meV, and so the Huang–Rhys factor is 29. That makes the band 0.21 eV wide at half its height in the cold, and 0.38 eV at 300 K. The two states' parabolas cross 0.29 eV up, which is the classical barrier to capture without light. Any error in HSE06's gap passes into these energies. This capture is at the level (−1/−2), 1.24 eV above the valence-band top and 0.46 eV below the conduction-band bottom. That isn't among the levels above, since the state at a charge of −1 misses being stable by 0.11 eV where it comes nearest. In that state, with one unpaired electron and 67% of the atoms' spin on one Te and one P, its nearest P (at first 2.47 Å away) moves about 0.35 Å inwards. Stiff modes rule the phonons' mean energy, so the Huang–Rhys factor is a lower bound. In our tests in GaN, this method's emission peaks were 0.15 to 0.9 eV too low.", "These numbers aren't settled, and are only for information. With the Fermi level at the valence-band top, the formation energy came out at 1.19 eV at a charge of +2.", "At a charge of −3, where it isn't stable, the last carriers may be the band's own, which only so small a cell holds near the defect. The size correction reaches 2.0 eV, so the energy at a charge of −4 is less sure. The level (+1/0) lies inside r²SCAN's own valence band, and would leave the gap if it moved with that edge to HSE06's."]}, "run_times": {"this_property": ["Our DFT code, r²SCAN single point (28 atoms, 18 k-points): 19 s on 4 vCPUs (AMD EPYC).", "Our DFT code, r²SCAN single point (28 atoms, 60 k-points): 16 s on 16 vCPUs (AMD EPYC).", "Our DFT code, r²SCAN single point with band energies, 3 runs (28 atoms, 18 k-points): from 12 s (bands at 11 k-points) to 20 s (bands at 37 k-points) on 16 vCPUs, summing to 47 s.", "Our DFT code, HSE06 single point with band energies (28 atoms, 18 k-points, bands at 3 k-points): 4.2 min on 32 vCPUs (Intel Xeon).", "Our DFT code, r²SCAN single point with band energies (28 atoms, 24 k-points, bands at 4 k-points): 15 s on 16 vCPUs (Intel Xeon).", "Our DFT code, r²SCAN DFPT Γ-point phonons, permittivity and Born charges with their ground state (28 atoms, 32 k-points, further k-points of its own for the field's response): 5.5 min on 16 vCPUs (Intel Xeon).", "pydefect, finite-size charge corrections, 20 runs: 2 to 4 s each on 4 vCPUs (Intel Xeon), summing to 47 s.", "Its runs, timed or not, include those on the perfect crystal, and any on an element, but not those behind its hull of competing phases."]}}